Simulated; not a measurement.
{"formula": "NpAm2N4", "space_group": "Pbam", "property": "electric field gradients and quadrupole couplings", "method": {"name": "r²SCAN", "program": "dft", "known_error": "In our tests on 74 crystals, none a known magnet or with a U, 83 quadrupole couplings lay typically 10% from the measured ones, but small ones can be far off, and in four salts with nearly degenerate d orbitals Fe's Mössbauer splittings were mostly 1.6 to 3 times too large."}, "notes": ["The gradients are for atoms at rest. Vzz is the tensor's principal value of largest size. A coupling is the size of eQVzz/h, for the isotope's tabulated quadrupole moment Q (Stone, IAEA, INDC(NDS)-0833, 2021). A site's number counts its element's sites in the structure's order.", "Spin–orbit coupling is left out, which can move the gradients at and beside Np and Am. In our tests it moved some heavy elements' by next to nothing, and Bi's in Bi₂Se₃ by over half.", "The gradients are those of the magnetic state, whose order, uneven filling of the orbitals or slight distortion can give a site a gradient or an asymmetry that the structure's symmetry forbids. Where it makes a site's atoms differ, the largest is given. An NQR line leaves out the hyperfine field of that order, which would split it.", "The remaining notes are on the crystal's structure and ground state.", "Nearly all the compounds of Am from which the hull is built are copies of like elements' compounds, so a missing competing phase is likelier than usual.", "r²SCAN can give a metal moments that are too large, or that the real one lacks, and can choose the wrong order."], "caution": "Some of these results are doubtful; see the notes after them.", "values": {"sites": {"Np": {"Vzz_1e21_V_per_m2": null}, "Am": {"Vzz_1e21_V_per_m2": null}, "N1": {"Vzz_1e21_V_per_m2": -0.5, "asymmetry": 0.94, "Vzz_axis": "at 80° to its shortest bond (to Np)", "isotope": "14N", "quadrupole_coupling_size_MHz": 0.246, "highest_NQR_line_MHz": 0.242}, "N2": {"Vzz_1e21_V_per_m2": 0.64, "asymmetry": 0.88, "Vzz_axis": "towards a neighbouring Am", "isotope": "14N", "quadrupole_coupling_size_MHz": 0.314, "highest_NQR_line_MHz": 0.305}}}, "structure": {"cell": {"a": 5.874, "b": 9.866, "c": 3.567}, "sites": [["Np", "2a", 0, 0, 0], ["Am", "4h", 0.0625, 0.3227, 0.5], ["N", "4g", 0.1387, 0.8109, 0], ["N", "4h", 0.23, 0.0418, 0.5]], "relaxed_in": "r²SCAN", "starting_structure": "a guess, made by putting other elements into another crystal's structure, with its cell estimated from like compounds, by learned potentials and a fit to DFT's volumes"}, "ground_state": {"method": "r²SCAN", "program": "dft", "energy_above_hull_meV_per_atom": 0, "magnetic_order": "antiferromagnetic", "kind_of_order_is_decided_in_this_method": false}, "notes_on_the_results": {"notes": ["In 10²¹ V/m², Vzz comes out as −53.6 (asymmetry 0.76) at Np and −18.9 (asymmetry 0.17) at Am. That isn't given as a value, since the f shell may be partly filled, and this calculation can't be relied on for which of its orbitals are filled.", "By Löwdin's projections, N1's p orbital along the axis of Vzz holds 1.34 electrons, and the two across it 1.29 each on average; N2's p orbital along the axis of Vzz holds 1.32 electrons, and the two across it 1.30 each on average. These counts move charge from anions to cations, so they compare only between sites with like neighbours, and to about 0.03 electron. In our tests an imbalance of under 0.2 electron followed the gradient poorly.", "Where the asymmetry is near 1, Vzz's sign and axis say little.", "The remaining notes are on the crystal's structure and ground state.", "A partly filled 5f shell has several states in r²SCAN, and a calculation can end in one that is up to 0.1 eV per atom above the lowest, with another gap and another ranking of the magnetic orders. In our tests, r²SCAN's volumes for metals with moments on uranium, plutonium or americium ran from 6% too small to 15% too large. In our tests against measurement, r²SCAN bound trivalent americium too weakly, by about 0.8 eV for each Am atom, and tetravalent by 0.4. So it can make americium divalent where it really isn't.", "The ground state's moments on neptunium and americium are the spins alone, without the orbital moments that spin–orbit coupling brings. The real moments on neptunium and americium, and their order, may be quite different, and in many such metals they vanish.", "The magnetic order is undecided, since the lowest states are too close to rank with confidence.", "DFT can miss strong correlation in the 5f bands of neptunium and americium, so the real states at the Fermi level may be quite different.", "Spin–orbit coupling takes the ground state's density of states at the Fermi level from 0.26 to 1.16 per eV per atom. So large a change may come from a sharp peak, and is then unreliable."]}, "run_times": {"this_property": ["r²SCAN single point with electric field gradients, 2 runs (28 atoms, spin-polarised): 4.0 min (120 k-points) and 6.0 min (240 k-points) on 16 vCPUs (Intel Xeon).", "r²SCAN single point (28 atoms, 224 k-points, spin-polarised): 6.3 min on 16 vCPUs (Intel Xeon).", "Together these used 4.4 vCPU-hours."]}}